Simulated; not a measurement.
{"formula": "Ba8P5I", "space_group": "I-4", "property": "refractive index and optical absorption", "method": {"name": "r²SCAN+rVV10 by independent particles, moved to HSE06's gap, without excitons, local fields, phonons or spin–orbit coupling", "program": "dft", "known_error": "In our tests on 54 crystals with direct gaps over 1.2 eV, it missed the refractive index measured below the gap by 3% on average, while Abbe numbers were about a quarter too high, and absorption near the edge was often only half the measured."}, "notes": ["If p, d or f levels of I form a band edge, spin–orbit coupling mixes them, which can brighten a weak or forbidden transition, though not one that parity forbids, and can shrink the spread between polarisations.", "The onsets share the error of HSE06's gap. In our tests on 150 semiconductors to which it gave 1 to 4 eV, HSE06 missed the measured gap by 0.3 eV on average, and was up to about 1 eV too narrow in ionic ones.", "The remaining notes are on the crystal's structure and ground state.", "The gap in r²SCAN+rVV10 is typically 20 to 30% too narrow, by our tests."], "caution": "Some of these results are doubtful; see the notes after them.", "structure": {"cell": {"a": 9.888, "c": 9.789}, "sites": [["Ba", "8g", 0.0642, 0.3072, 0.9324], ["Ba", "8g", 0.082, 0.1621, 0.3118], ["P", "2a", 0, 0, 0], ["P", "8g", 0.1338, 0.2441, 0.6238], ["I", "2c", 0, 0.5, 0.25]], "relaxed_in": "r²SCAN+rVV10", "starting_structure": "a guess, made by putting other elements into another crystal's structure, and relaxing or resizing it with learned potentials"}, "values": {"refractive_index_at_long_wavelengths": 2.79, "electronic_permittivity": 7.77, "refractive_index_at_589_nm": 3.55, "refractive_index_at_589_nm_by_polarisation": {"across c": 3.56, "along c": 3.55}, "birefringence_at_long_wavelengths": 0.056, "birefringence_at_589_nm": 0.009, "abbe_number": null, "onset_of_direct_absorption_at_1_per_μm_eV": 1.84, "onset_above_band_gap_eV": 0.08, "onset_of_direct_absorption_at_10_per_μm_eV": 2.27, "direct_absorption_at_589_nm_per_μm": 5.1, "efficiency_of_an_ideal_solar_cell_0.5_μm_thick_by_direct_absorption_percent": 25.3}, "ground_state": {"method": "r²SCAN+rVV10", "program": "dft", "energy_above_hull_meV_per_atom": 0, "magnetic_order": "none"}, "notes_on_the_results": {"notes": ["Every transition is moved up by 0.37 eV, which makes the least direct gap 1.77 eV, as in HSE06. That is also its band gap.", "The transition across r²SCAN+rVV10's least direct gap, at Γ, is weak: its Kane energy 2|p|²/m is 0.92 eV, as a mean over polarisations (0.00 across c and 2.8 along c). The first transition at that point whose mean Kane energy is 1 eV or more lies 0.17 eV higher.", "Some polarisation reaches 1 per μm at 1.78 eV, and at 1.91 eV all of them do, a spread of 0.13 eV. By axis, it is first reached at 1.91 eV across c and 1.78 eV along c.", "Up to 9 eV, the mean ε₂, smoothed by 0.1 eV, has peaks of 11 at 2.7 eV and 9.9 at 4.8 eV.", "Light of 589 nm lies above the direct gap, so the index there is the real part of a complex one, which we haven't tested and which can change fast with the wavelength. The mean index rises by 0.5612 from 656 to 486 nm, for an Abbe number of 4.6, which doesn't count, since the crystal absorbs at or near those wavelengths.", "Sunlight (AM1.5G) offers 20.6 mA/cm² above the band gap of 1.77 eV, of which a film 500 nm thick on a mirror, with no reflection at its front, absorbs 18.7. With only the radiative loss of a perfect absorber with that gap, a film's efficiency would be 25.3%."]}, "run_times": {"this_property": ["HSE06 single point with band energies (14 atoms, 32 k-points, bands at 1 k-point): 21 s on 16 vCPUs (AMD EPYC).", "r²SCAN+rVV10 single point with independent-particle optics (14 atoms, 32 k-points, 183 bands, k·p interpolation between the k-points): 1.8 min on 4 vCPUs (Intel Xeon).", "r²SCAN+rVV10 single point with independent-particle optics (14 atoms, 32 k-points, 1 k-point for the optics, 64 empty bands): 71 s on 4 vCPUs (Intel Xeon).", "Together these used 17 vCPU-minutes."]}}